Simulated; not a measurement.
{"material": "amorphous Dy₀.₈Hf₀.₂O₁.₆ on monolayer WSe₂", "family": "amorphous insulators on monolayer channels", "design": {"channel": "WSe2", "host": "Dy", "guest": "Hf", "share": 0.2, "nitrogen": 0}, "what": "one periodic stack of amorphous Dy₀.₈Hf₀.₂O₁.₆ and monolayer WSe₂, with two interfaces", "formula": "Dy36Hf9W12H8O76Se24", "method": "A stack is periodic, with one perfect trigonal prismatic sheet of 12 formula units between the two faces of a film of the insulator. The film was melted and quenched alone by the learned potential PET-MAD, with every mass set to 25 u, and four hydrogens on each face, which extra anions balance (two H₂O in an oxide). Restraints kept it within 21 Å, the anions apart, and each hydrogen on an anion near its face. That potential, with D3's dispersion, laid the sheet on the film and set the stack's height. Then r²SCAN+rVV10 relaxed its atoms for up to about eight steps at Γ, and r²SCAN at one other k-point lined up the sheet and the film's middle by the potentials at their atoms. The insulator's edges are medians over 3 cells of the glass alone, which PET-MAD quenched and r²SCAN relaxed. They are from PBE0 with 1/ε∞ of exact exchange, in one snapshot of PET-MAD's zero-point and 300 K vibrations. The sheet is cut from the 2H crystal, as r²SCAN+rVV10 relaxes that. Its edges are the free sheet's in HSE06, each moved as spin–orbit coupling moves r²SCAN's. The code is our DFT code, but for the crystal, the spin–orbit shifts and the glass's ε∞, which are VASP's. VASP is version 6.6.1, in our patched build r9 for the channel, and its unpatched build for the permittivity. Stacks and cells of the glass are tested by their structures, with limits of our own, and those that fail are left out of the means. A stack fails if its film flew apart in the melt, if its film is polarised, if it holds a molecule of N₂, or if it partly crystallised. A cell of the glass fails for either of the last two reasons, and also counts as partly crystallised if neighbouring cations' bond-order vectors q₆ overlap by over 0.5 on average. One with a bond between two anions is also run in r²SCAN on 2×2×2 k-points, and fails unless it has a gap of at least 0.5 eV there. Any that fail several tests are counted under only one. The method's own check against measurements was made without these tests. A film counts as polarised if its ions' formal charges, such as −2 for O, add up to a dipole of over 15 e Å, or if its potential varies by over 1 eV with depth. That potential is r²SCAN's at the atoms, less the bulk glass's, averaged over each of six layers 3 Å deep, and without the part that the two surfaces share in the median of this design's films.", "check_against_measurements": {"summary": "This method failed its check, against 20 barriers for holes by photoemission on MoS₂ and WS₂ of one or more layers. A change of insulator was 1.31 eV off (root mean square), where 0.5 was allowed and predicting no change gives 1.28. The values were 1.0 eV off, and the worst, one each of TiO₂ and ZnO, 2.5 eV. Three changes of channel on silica were 0.95 eV off, against 0.57. Six conduction edges by internal photoemission were from 0.4 eV too low to 1.4 eV too high. These figures are from before hydrogen was tethered to the anions in the melt. The channel's gap, which the barrier for electrons subtracts, is unchecked, as are the density, the permittivity and the bonds.", "properties": {}}, "known_limit": "Where our DFT code holds a lanthanide's 4f shell in the core, it uses pslibrary's PAW files with an added f projector. That projector was set by agreement with VASP, so a repeat in VASP isn't wholly independent.", "caveats": ["A stack has a gap if r²SCAN gives it over 0.3 eV at its one k-point. The others are averaged in, and the mean is unsound if they are the majority.", "The learned potential treated Dy as Y. DFT has Dy with its 4f shell in the core, so the edges leave out any 4f levels.", "By our own rule, a cell is partly crystallised if its cations' strongest Bragg peak is over half a perfect crystal's. Glassy ones have 0.15 to 0.4 of it, and some lie between.", "The hybrid's gaps of these glasses can miss those of real films by about 2 eV either way. Silica's is 9.9 eV against a measured 8.9 (Afanas'ev and Stesmans, 2000).", "The quick quench leaves defects in some films, such as molecules of water, or silicon with under four anions."], "caution": "Some of these results are doubtful; see the notes after them.", "this_stack": {"electron_barrier_ev": 2.743, "hole_barrier_ev": 1.318, "r2scan_gap_at_one_k_point_ev": 1.862}, "mean_of_all_stacks": {"electron_barrier_ev": 2.931, "hole_barrier_ev": 1.126, "percent_with_a_gap": 100.0}, "stacks_in_the_mean": "11 of 16", "partly_crystallised": false, "strongest_bragg_peak_of_the_cations": 0.389, "closest_pair_across_without_hydrogen": {"atoms": "Se–O", "angstrom": 3.25}, "hydrogens_on_no_anion": 0, "oxygens_with_two_or_more_hydrogens": 0, "quench_ps": 14.4, "structure_from_learned_potential": {"lattice_angstrom": [[11.424, 0.0, 0.0], [-5.712, 9.894, 0.0], [0.0, 0.0, 24.911]], "sites_fractional": [["W", 0.158, 0.6665, 0.0687], ["Se", 0.8252, 0.3338, 0.0015], ["Se", 0.8248, 0.3326, 0.1352], ["W", 0.3215, 0.9972, 0.0687], ["Se", 0.9913, 0.6668, 0.0023], ["Se", 0.9914, 0.6659, 0.1358], ["W", 0.1558, 0.1648, 0.0679], ["Se", 0.8254, 0.8334, 0.0022], ["Se", 0.8243, 0.8351, 0.1351], ["W", 0.3244, 0.5022, 0.0677], ["Se", 0.991, 0.1666, 0.0012], ["Se", 0.9916, 0.1673, 0.1354], ["W", 0.4907, 0.8332, 0.0684], ["Se", 0.1571, 0.5007, 0.0013], ["Se", 0.1577, 0.4995, 0.135], ["W", 0.4924, 0.3355, 0.0677], ["Se", 0.1573, 0.9986, 0.0013], ["Se", 0.1583, 0.0013, 0.1358], ["W", 0.6574, 0.6668, 0.0685], ["Se", 0.3246, 0.3328, 0.0017], ["Se", 0.3232, 0.3344, 0.1325], ["W", 0.8251, 0.0016, 0.0683], ["Se", 0.4921, 0.6678, 0.0012], ["Se", 0.4904, 0.6665, 0.1351], ["W", 0.6606, 0.1667, 0.0682], ["Se", 0.3237, 0.8325, 0.0016], ["Se", 0.3241, 0.8325, 0.1356], ["W", 0.8245, 0.4993, 0.0688], ["Se", 0.4911, 0.1644, 0.0036], ["Se", 0.4916, 0.1682, 0.1331], ["W", 0.9923, 0.8342, 0.0692], ["Se", 0.6594, 0.501, 0.0014], ["Se", 0.6568, 0.4992, 0.135], ["W", 0.9912, 0.333, 0.0683], ["Se", 0.6579, 0.9994, 0.0013], ["Se", 0.6579, 0.0003, 0.1348], ["O", 0.9482, 0.7129, 0.4234], ["Dy", 0.9495, 0.5875, 0.2784], ["O", 0.2477, 0.7859, 0.6053], ["O", 0.8023, 0.8847, 0.3716], ["Dy", 0.0059, 0.3685, 0.3221], ["Hf", 0.5894, 0.305, 0.6292], ["Dy", 0.1837, 0.6194, 0.6748], ["O", 0.4451, 0.217, 0.6927], ["O", 0.6876, 0.6017, 0.4655], ["O", 0.9286, 0.2877, 0.7886], ["Dy", 0.1136, 0.1335, 0.5132], ["O", 0.2186, 0.6762, 0.4773], ["Dy", 0.3158, 0.9177, 0.3047], ["O", 0.6931, 0.9773, 0.268], ["O", 0.0833, 0.1362, 0.375], ["O", 0.4845, 0.0337, 0.2463], ["Hf", 0.9298, 0.2668, 0.6069], ["O", 0.8874, 0.1709, 0.6782], ["O", 0.9839, 0.7451, 0.776], ["Dy", 0.0525, 0.8112, 0.6204], ["O", 0.2499, 0.0512, 0.3338], ["Hf", 0.0687, 0.9346, 0.7489], ["O", 0.3412, 0.7824, 0.362], ["Dy", 0.0608, 0.4396, 0.4822], ["O", 0.8578, 0.4231, 0.4783], ["O", 0.9562, 0.9715, 0.4633], ["O", 0.7816, 0.8398, 0.5598], ["O", 0.8172, 0.6485, 0.6098], ["O", 0.8405, 0.1752, 0.3522], ["O", 0.728, 0.0689, 0.4527], ["Dy", 0.0819, 0.2823, 0.7259], ["O", 0.4815, 0.5676, 0.5579], ["O", 0.8648, 0.3626, 0.2632], ["Dy", 0.8064, 0.8731, 0.2838], ["Hf", 0.1931, 0.1801, 0.3027], ["O", 0.463, 0.0863, 0.6145], ["O", 0.3722, 0.3097, 0.3573], ["Dy", 0.7708, 0.4874, 0.4066], ["O", 0.6501, 0.3658, 0.5536], ["O", 0.5812, 0.3167, 0.4452], ["O", 0.206, 0.9686, 0.6875], ["O", 0.1409, 0.5808, 0.862], ["O", 0.0239, 0.7302, 0.5371], ["O", 0.0156, 0.0224, 0.2765], ["Dy", 0.99, 0.5621, 0.8058], ["Dy", 0.5005, 0.4117, 0.5027], ["O", 0.4591, 0.851, 0.5421], ["Dy", 0.6349, 0.6767, 0.6184], ["O", 0.6487, 0.345, 0.3281], ["O", 0.6733, 0.9868, 0.7391], ["Hf", 0.8885, 0.0828, 0.41], ["O", 0.4674, 0.2488, 0.8864], ["O", 0.0036, 0.6289, 0.6675], ["O", 0.396, 0.5717, 0.6702], ["Dy", 0.395, 0.6452, 0.4974], ["O", 0.6805, 0.7265, 0.7085], ["Dy", 0.3946, 0.0362, 0.7431], ["O", 0.1624, 0.4922, 0.3942], ["O", 0.2352, 0.2552, 0.6724], ["O", 0.7634, 0.3175, 0.6477], ["Dy", 0.5427, 0.4415, 0.3056], ["O", 0.5824, 0.7982, 0.4529], ["Dy", 0.4301, 0.4136, 0.7175], ["Dy", 0.7537, 0.2165, 0.7317], ["Hf", 0.6201, 0.6771, 0.4001], ["O", 0.9931, 0.0574, 0.7532], ["O", 0.0883, 0.7836, 0.3223], ["O", 0.7931, 0.4428, 0.7598], ["O", 0.3675, 0.2723, 0.2514], ["Hf", 0.2866, 0.1316, 0.6341], ["O", 0.1436, 0.5333, 0.7557], ["Dy", 0.8746, 0.7686, 0.498], ["Dy", 0.6788, 0.1833, 0.2968], ["O", 0.058, 0.2092, 0.5814], ["O", 0.109, 0.4085, 0.6539], ["O", 0.4938, 0.3866, 0.7955], ["O", 0.5804, 0.1627, 0.7833], ["O", 0.2544, 0.3657, 0.7784], ["O", 0.1463, 0.5902, 0.2804], ["O", 0.3818, 0.8454, 0.7], ["Dy", 0.1219, 0.6843, 0.3968], ["O", 0.1947, 0.3612, 0.3074], ["O", 0.2387, 0.4312, 0.5134], ["O", 0.0087, 0.4421, 0.567], ["O", 0.2097, 0.9227, 0.4322], ["O", 0.4651, 0.0415, 0.4719], ["Dy", 0.8189, 0.6188, 0.7046], ["Dy", 0.2409, 0.3464, 0.4121], ["O", 0.766, 0.1515, 0.5604], ["Hf", 0.4465, 0.9027, 0.6206], ["Dy", 0.3954, 0.1489, 0.4071], ["O", 0.3953, 0.2946, 0.5864], ["O", 0.0235, 0.2376, 0.4574], ["O", 0.4282, 0.6769, 0.8055], ["Dy", 0.6717, 0.2207, 0.4946], ["O", 0.8329, 0.4772, 0.8725], ["O", 0.2445, 0.0537, 0.7931], ["O", 0.3032, 0.2338, 0.4684], ["Dy", 0.5179, 0.9357, 0.4142], ["Dy", 0.0459, 0.912, 0.3807], ["O", 0.7941, 0.6699, 0.2519], ["O", 0.6084, 0.8728, 0.6313], ["O", 0.944, 0.8569, 0.6833], ["Dy", 0.6853, 0.9424, 0.5322], ["Dy", 0.2568, 0.8679, 0.5129], ["O", 0.1749, 0.0106, 0.5714], ["Dy", 0.5182, 0.771, 0.7319], ["Dy", 0.3099, 0.253, 0.8367], ["Dy", 0.6435, 0.3483, 0.8268], ["O", 0.4392, 0.5306, 0.4325], ["Dy", 0.3095, 0.5925, 0.3239], ["Dy", 0.8737, 0.5187, 0.5656], ["O", 0.5221, 0.6471, 0.3268], ["O", 0.7077, 0.5978, 0.3557], ["O", 0.2501, 0.3896, 0.8807], ["Dy", 0.2747, 0.4111, 0.6019], ["Dy", 0.8166, 0.9564, 0.6935], ["O", 0.5012, 0.0599, 0.3542], ["O", 0.609, 0.472, 0.6652], ["O", 0.9427, 0.5085, 0.359], ["Hf", 0.2521, 0.5291, 0.8213], ["H", 0.6157, 0.9438, 0.2447], ["H", 0.3615, 0.2734, 0.2128], ["H", 0.472, 0.0546, 0.2101], ["H", 0.7861, 0.6664, 0.2133], ["H", 0.4592, 0.1924, 0.9166], ["H", 0.8686, 0.4863, 0.9081], ["H", 0.2378, 0.4056, 0.9176], ["H", 0.9061, 0.2201, 0.8159]]}, "structure_after_r2scan": {"lattice_angstrom": [[11.424, 0.0, 0.0], [-5.712, 9.894, 0.0], [0.0, 0.0, 24.911]], "sites_fractional": [["W", 0.0567, 0.6016, 0.0701], ["Se", 0.7221, 0.2693, 0.0027], ["Se", 0.7215, 0.2676, 0.1376], ["W", 0.219, 0.9329, 0.0699], ["Se", 0.8883, 0.602, 0.0039], ["Se", 0.8894, 0.6004, 0.1368], ["W", 0.0543, 0.1012, 0.0701], ["Se", 0.7218, 0.7684, 0.0033], ["Se", 0.7206, 0.7702, 0.1372], ["W", 0.2201, 0.4348, 0.0698], ["Se", 0.8886, 0.1028, 0.0029], ["Se", 0.8886, 0.1026, 0.1373], ["W", 0.3875, 0.7688, 0.0698], ["Se", 0.0544, 0.4354, 0.0023], ["Se", 0.0551, 0.4347, 0.1378], ["W", 0.3886, 0.2709, 0.0698], ["Se", 0.0535, 0.9341, 0.0029], ["Se", 0.055, 0.9358, 0.1379], ["W", 0.5548, 0.6019, 0.0703], ["Se", 0.2206, 0.2673, 0.003], ["Se", 0.2203, 0.2688, 0.1369], ["W", 0.7218, 0.9361, 0.0697], ["Se", 0.3884, 0.6024, 0.0031], ["Se", 0.3869, 0.6014, 0.1371], ["W", 0.556, 0.102, 0.0695], ["Se", 0.221, 0.7679, 0.0024], ["Se", 0.2218, 0.7687, 0.1377], ["W", 0.7204, 0.4339, 0.0704], ["Se", 0.3868, 0.1013, 0.0036], ["Se", 0.3869, 0.1021, 0.1352], ["W", 0.8886, 0.7695, 0.0706], ["Se", 0.5556, 0.4365, 0.0028], ["Se", 0.5552, 0.4359, 0.1376], ["W", 0.8887, 0.2695, 0.0702], ["Se", 0.5548, 0.935, 0.0024], ["Se", 0.5549, 0.9347, 0.1362], ["O", 0.9602, 0.7288, 0.42], ["Dy", 0.9848, 0.6123, 0.2777], ["O", 0.2739, 0.8035, 0.6035], ["O", 0.834, 0.903, 0.374], ["Dy", 0.0395, 0.3953, 0.3218], ["Hf", 0.6203, 0.3228, 0.6298], ["Dy", 0.2151, 0.6389, 0.6733], ["O", 0.4747, 0.2358, 0.6927], ["O", 0.6996, 0.6135, 0.4636], ["O", 0.9582, 0.3017, 0.787], ["Dy", 0.1405, 0.1473, 0.5123], ["O", 0.2426, 0.6933, 0.4788], ["Dy", 0.3452, 0.9331, 0.3081], ["O", 0.7305, 0.0124, 0.2564], ["O", 0.1152, 0.1513, 0.38], ["O", 0.5072, 0.0616, 0.2481], ["Hf", 0.961, 0.2886, 0.6061], ["O", 0.9203, 0.1897, 0.6765], ["O", 0.0126, 0.7652, 0.7775], ["Dy", 0.0781, 0.826, 0.6201], ["O", 0.2781, 0.0687, 0.3326], ["Hf", 0.0988, 0.9526, 0.7485], ["O", 0.3606, 0.8002, 0.3691], ["Dy", 0.0882, 0.4575, 0.4826], ["O", 0.8845, 0.4447, 0.4758], ["O", 0.9692, 0.9894, 0.4671], ["O", 0.8121, 0.8554, 0.5637], ["O", 0.8482, 0.6614, 0.6118], ["O", 0.8751, 0.1928, 0.3494], ["O", 0.7542, 0.0897, 0.4512], ["Dy", 0.1146, 0.303, 0.7244], ["O", 0.5103, 0.5863, 0.5557], ["O", 0.8958, 0.3855, 0.2617], ["Dy", 0.8116, 0.8868, 0.2871], ["Hf", 0.212, 0.1931, 0.3055], ["O", 0.4916, 0.1032, 0.6153], ["O", 0.3984, 0.323, 0.3597], ["Dy", 0.7881, 0.5055, 0.4044], ["O", 0.677, 0.3805, 0.553], ["O", 0.6061, 0.3316, 0.4446], ["O", 0.236, 0.987, 0.6868], ["O", 0.1709, 0.5938, 0.8598], ["O", 0.045, 0.7502, 0.5345], ["O", 0.0329, 0.0345, 0.2838], ["Dy", 0.0232, 0.5794, 0.8012], ["Dy", 0.5296, 0.4218, 0.5059], ["O", 0.4877, 0.8706, 0.5396], ["Dy", 0.6621, 0.6906, 0.6184], ["O", 0.674, 0.3535, 0.3281], ["O", 0.7027, 0.0043, 0.7363], ["Hf", 0.9167, 0.103, 0.4109], ["O", 0.5023, 0.2607, 0.8869], ["O", 0.0409, 0.6561, 0.6738], ["O", 0.4302, 0.5873, 0.6688], ["Dy", 0.4244, 0.667, 0.4953], ["O", 0.7115, 0.7456, 0.7074], ["Dy", 0.4251, 0.0528, 0.7416], ["O", 0.1738, 0.5072, 0.3959], ["O", 0.2645, 0.2732, 0.6711], ["O", 0.7933, 0.3337, 0.6474], ["Dy", 0.5575, 0.4313, 0.3042], ["O", 0.6233, 0.821, 0.4577], ["Dy", 0.4599, 0.4288, 0.7171], ["Dy", 0.7848, 0.2327, 0.7302], ["Hf", 0.6478, 0.7081, 0.397], ["O", 0.0236, 0.076, 0.7514], ["O", 0.1195, 0.8022, 0.3234], ["O", 0.8233, 0.4587, 0.7579], ["O", 0.3752, 0.2811, 0.2479], ["Hf", 0.3157, 0.148, 0.634], ["O", 0.1758, 0.5442, 0.7537], ["Dy", 0.8919, 0.7851, 0.4961], ["Dy", 0.7128, 0.198, 0.2965], ["O", 0.0897, 0.2337, 0.5781], ["O", 0.1415, 0.4284, 0.6517], ["O", 0.5283, 0.4065, 0.7959], ["O", 0.6115, 0.1799, 0.7823], ["O", 0.286, 0.379, 0.7783], ["O", 0.1834, 0.613, 0.2852], ["O", 0.41, 0.8604, 0.6977], ["Dy", 0.1401, 0.6984, 0.3986], ["O", 0.2277, 0.3813, 0.3133], ["O", 0.2728, 0.4516, 0.5089], ["O", 0.037, 0.4665, 0.5675], ["O", 0.2267, 0.9417, 0.4337], ["O", 0.4887, 0.0591, 0.4724], ["Dy", 0.8476, 0.6379, 0.7047], ["Dy", 0.2654, 0.3662, 0.4132], ["O", 0.7995, 0.1731, 0.5582], ["Hf", 0.4736, 0.9189, 0.6185], ["Dy", 0.4163, 0.1614, 0.409], ["O", 0.4264, 0.3138, 0.5868], ["O", 0.0511, 0.2567, 0.4576], ["O", 0.4583, 0.6934, 0.8029], ["Dy", 0.7001, 0.2371, 0.4928], ["O", 0.8717, 0.4847, 0.8695], ["O", 0.278, 0.0728, 0.7919], ["O", 0.334, 0.2564, 0.4694], ["Dy", 0.5426, 0.9502, 0.4173], ["Dy", 0.0671, 0.9271, 0.3775], ["O", 0.8409, 0.71, 0.2545], ["O", 0.6334, 0.8867, 0.6289], ["O", 0.9742, 0.8734, 0.6835], ["Dy", 0.7172, 0.9595, 0.5332], ["Dy", 0.2805, 0.886, 0.5132], ["O", 0.2037, 0.0288, 0.5712], ["Dy", 0.5488, 0.7884, 0.7293], ["Dy", 0.3455, 0.2704, 0.836], ["Dy", 0.6778, 0.3646, 0.8256], ["O", 0.4468, 0.5805, 0.4132], ["Dy", 0.351, 0.6207, 0.3327], ["Dy", 0.8996, 0.5373, 0.5604], ["O", 0.5783, 0.742, 0.325], ["O", 0.7023, 0.5997, 0.3521], ["O", 0.2961, 0.4137, 0.8808], ["Dy", 0.3066, 0.4293, 0.6004], ["Dy", 0.8492, 0.9749, 0.6914], ["O", 0.5319, 0.0739, 0.3559], ["O", 0.6388, 0.4896, 0.6647], ["O", 0.9622, 0.5292, 0.3564], ["Hf", 0.2848, 0.5441, 0.82], ["H", 0.6459, 0.9699, 0.2372], ["H", 0.3883, 0.2222, 0.2242], ["H", 0.4925, 0.0796, 0.2118], ["H", 0.8484, 0.7204, 0.216], ["H", 0.4848, 0.1825, 0.9076], ["H", 0.9235, 0.4911, 0.9009], ["H", 0.2878, 0.4348, 0.9174], ["H", 0.9374, 0.2344, 0.8144]]}, "definitions": "The barrier for holes is the channel's valence edge less the insulator's, and that for electrons is the insulator's conduction edge less the channel's. By our own rule, the glass's valence edge passes over one filled level for every 20 anions, which in oxides usually puts it 0.2 to 0.7 eV under the highest, and with nitrogen can put it further. Its conduction edge passes over up to as many empty levels that are spread over fewer than ten atoms.", "notes_on_the_results": {"caveats": ["The barriers rest on the dipoles of the film's faces, which the potential and the assumed amount of hydrogen set, and the standard errors leave that out. The potential feels no long-range field, and nothing keeps a film unpolarised. So a stack's barriers are for the film's middle, between faces whose own can differ by up to 1 eV in the stacks that count. An insulator that is grown on a sheet may meet it quite differently, and its screening of the sheet's gap isn't included."]}, "run_times": ["r²SCAN and HSE06 on the channel in our DFT code, 2 runs (3 to 12 atoms): 24 to 45 s each on 16 vCPUs (AMD EPYC, Intel Xeon).", "melt, quench and vibrations of the glass with PET-MAD, 6 runs (104 atoms): 1,430 to 1,929 s each on 4 vCPUs (AMD EPYC).", "r²SCAN relaxation of the glass in our DFT code, 6 runs (104 atoms): 166 to 786 s each on 16 vCPUs (AMD EPYC, Intel Xeon).", "levels of the glass in our DFT code, once with HSE06 and twice with dielectric-dependent PBE0, 6 runs (104 atoms): 301 to 602 s each on 16 vCPUs (AMD EPYC, Intel Xeon).", "melt and quench of the film with PET-MAD, 16 runs (129 atoms): 1,291 to 2,322 s each on 4 vCPUs (AMD EPYC, Intel Xeon).", "relaxation of the sheet on the film with PET-MAD and D3, 16 runs (165 atoms): 507 to 794 s each on 4 vCPUs (AMD EPYC).", "r²SCAN+rVV10 relaxation of the stack in our DFT code, 16 runs (165 atoms): 110 to 261 s each on 16 vCPUs (AMD EPYC, Intel Xeon)."]}